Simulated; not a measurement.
{"formula": "Ba3Zn5", "space_group": "C2/m", "property": "Bader charges", "method": {"name": "r²SCAN, with Bader's analysis of the density", "program": "our DFT code", "known_error": "In our tests on over 100 crystals, our DFT code's and VASP's mean charges of an element differed by 0.01 e in the median, and by about 0.3 e at most, in perchlorates, where our DFT code's match a calculation with all the electrons."}, "notes": ["Sites are numbered by element in the order of the structure's list, and are given only where an element's atoms differ by 0.05 e or more.", "A Bader charge is not an oxidation state: in a salt it's usually smaller, and in an alloy it also counts how the atoms share the space.", "Our own script averages the atoms' charges, and gives any maximum of the density on a bond between two like atoms of a non-metal or metalloid to those atoms.", "Electrons between the atoms, as in an electride, count as an atom's unless the density has a maximum there."], "structure": {"cell": {"a": 6.749, "b": 16.961, "c": 8.106, "beta": 100.8}, "sites": [["Ba", "4g", 0, 0.1641, 0], ["Ba", "4h", 0, 0.2273, 0.5], ["Ba", "4i", 0.1509, 0, 0.705], ["Zn", "4i", 0.3625, 0, 0.1034], ["Zn", "8j", 0.0259, 0.3541, 0.1564], ["Zn", "8j", 0.1515, 0.4199, 0.623]], "relaxed_in": "r²SCAN", "starting_structure": "a calculated one from the Alexandria database"}, "values": {"mean_charges_e": {"Ba": 1.03, "Zn": -0.62}, "charges_of_unlike_sites_e": {"Ba1": 1.12, "Ba2": 0.98, "Ba3": 0.99, "Zn1": -0.48, "Zn2": -0.67, "Zn3": -0.63}, "mean_basin_volumes_Å3": {"Ba": 31.5, "Zn": 26.7}}, "ground_state": {"method": "r²SCAN", "program": "our DFT code", "energy_above_hull_meV_per_atom": 82, "magnetic_order": "none"}, "run_times": {"this_property": ["Our DFT code, r²SCAN single point with Bader charges (16 atoms, 240 k-points): 44 s on 16 vCPUs (Intel Xeon)."]}}